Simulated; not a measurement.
{"formula": "Ti6Sn2N", "space_group": "P-3m1", "property": "surface energy and work function", "of": {"face": "(1 0 -1 0)", "termination": "TiSn, with 2 Ti at 0.85 Å beneath it as cut"}, "method": {"name": "r²SCAN on a slab", "program": "dft", "known_error": "In our r²SCAN tests on four faces of Fe and Ni, work functions were 0.25 to 1.0 eV too low, and Fe's mean surface energy matched measurement; other magnets' are untested."}, "notes": ["The slab was started in the crystal's magnetic order, and no other was tried at the face.", "The surface stress is rough: in our test on one face of a metal, it went from 0.8 to 1.9 N/m with the mesh and the thickness.", "The cut breaks 28.2 Ti–Sn (2.96 to 2.97 Å) and 14.1 Ti–Ti (3.03 Å) bonds per nm², for the two new faces together.", "The slab is bare and stoichiometric. A learned potential (PET-OMat) chose its cut and starting positions, from which r²SCAN relaxed it. A reconstruction may have been missed, and no other thickness was tried.", "The values leave out spin–orbit coupling."], "caution": "The crystal's structure or ground state is in some doubt; see the notes after the results.", "values": {"surface_energy_J_per_m2": 1.47, "work_function_eV": 4.23, "tensile_surface_stress_averaged_over_directions_N_per_m": 2.2, "outer_atoms_move_out_from_slab_middle_A": {"Ti": -0.02, "Sn": 0.07}}, "structure": {"cell": {"a": 5.913, "c": 4.803}, "sites": [["Ti", "6i", 0.1627, 0.8373, 0.2574], ["Sn", "2d", "1/3", "2/3", 0.7564], ["N", "1a", 0, 0, 0]], "relaxed_in": "r²SCAN", "starting_structure": "a calculated one from the Open Quantum Materials Database", "slab": {"atoms": 54, "thickness_A": 15.4, "surface_cell": {"a": 5.91, "b": 9.61, "gamma": 90.0}}}, "ground_state": {"method": "r²SCAN", "program": "dft", "energy_above_hull_meV_per_atom": 0, "magnetic_order": "antiferromagnetic", "kind_of_order_is_decided_in_this_method": false}, "notes_on_the_results": {"notes": ["The remaining notes are on the crystal's structure and ground state.", "The magnetic order is undecided, since the lowest states are too close to rank with confidence. Only some starts reach its moments, and DFT often gives such a metal moments that the real one lacks, so this one's may not be real."]}, "run_times": {"this_property": ["The learned potential PET-OMat, first guess at the structure, which DFT may not use (18 atoms): 6 s on 4 vCPUs (AMD EPYC).", "The learned potential PET-OMat, screening and relaxations of candidate slabs, 4 runs: from 24 s (at most 96 atoms, 1 face) to 84 s (at most 96 atoms, 10 faces) on 16 vCPUs (AMD EPYC), summing to 3.2 min.", "r²SCAN relaxation in a fixed cell, 3 runs (spin-polarised, cell with vacuum): from 1.9 min (54 atoms, 28 k-points, 5 steps) to 3.2 min (54 atoms, 21 k-points, 7 steps) on 16 vCPUs (Intel Xeon), summing to 8.2 min.", "r²SCAN single point, 3 runs (spin-polarised, cell with vacuum): from 97 s (36 atoms, 100 k-points) to 5.2 min (54 atoms, 60 k-points) on 16 vCPUs (Intel Xeon), summing to 9.5 min.", "r²SCAN single point (18 atoms, 780 k-points, spin-polarised): 1.7 min on 16 vCPUs (AMD EPYC).", "r²SCAN single point, 2 runs (18 atoms, spin-polarised): 3 s (700 k-points) and 6 s (760 k-points) on one H100 GPU.", "Together these used 6.0 vCPU-hours and 9 s of an H100.", "These runs were for 3 cuts of its faces together."]}}